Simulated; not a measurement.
{"formula": "Pd2Br6Cl", "space_group": "C2/c", "property": "electric field gradients and quadrupole couplings", "method": {"name": "r²SCAN+rVV10", "program": "dft", "known_error": "In our tests on 74 crystals, none a known magnet or with a U, 83 quadrupole couplings lay typically 10% from the measured ones, but small ones can be far off, and in four salts with nearly degenerate d orbitals Fe's Mössbauer splittings were mostly 1.6 to 3 times too large."}, "notes": ["The gradients are for atoms at rest. Vzz is the tensor's principal value of largest size. A coupling is the size of eQVzz/h, for the isotope's tabulated quadrupole moment Q (Stone, IAEA, INDC(NDS)-0833, 2021). A site's number counts its element's sites in the structure's order.", "The gradients are those of the magnetic state, whose order, uneven filling of the orbitals or slight distortion can give a site a gradient or an asymmetry that the structure's symmetry forbids. Where it makes a site's atoms differ, the largest is given. An NQR line leaves out the hyperfine field of that order, which would split it.", "The remaining notes are on the crystal's structure and ground state.", "r²SCAN+rVV10 can choose the wrong magnetic order, or give one to a crystal that really has none."], "caution": "Some of these results are doubtful; see the notes after them.", "values": {"sites": {"Pd": {"Vzz_1e21_V_per_m2": null}, "Br1": {"Vzz_1e21_V_per_m2": 42.5, "asymmetry": 0.88, "isotope": "79Br", "quadrupole_coupling_size_MHz": 317, "highest_NQR_line_MHz": 178}, "Br2": {"Vzz_1e21_V_per_m2": -46.7, "asymmetry": 0.19, "isotope": "79Br", "quadrupole_coupling_size_MHz": 348, "highest_NQR_line_MHz": 175}, "Br3": {"Vzz_1e21_V_per_m2": -57.0, "asymmetry": 0.45, "isotope": "79Br", "quadrupole_coupling_size_MHz": 425, "highest_NQR_line_MHz": 220}, "Cl": {"Vzz_1e21_V_per_m2": 34.5, "asymmetry": 0.02, "Vzz_axis": "towards a neighbouring Br", "isotope": "35Cl", "quadrupole_coupling_size_MHz": 68.1, "highest_NQR_line_MHz": 34.0}}}, "structure": {"cell": {"a": 14.82, "b": 10.729, "c": 6.751, "beta": 112.18}, "sites": [["Pd", "8f", 0.242, 0.0827, 0.4859], ["Br", "8f", 0.133, 0.0717, 0.046], ["Br", "8f", 0.1435, 0.2536, 0.5457], ["Br", "8f", 0.1575, 0.4182, 0.093], ["Cl", "4e", 0, 0.5947, 0.25]], "relaxed_in": "r²SCAN+rVV10", "starting_structure": "a calculated one from the Alexandria database"}, "ground_state": {"method": "r²SCAN+rVV10", "program": "dft", "energy_above_hull_meV_per_atom": 87, "magnetic_order": "antiferromagnetic", "kind_of_order_is_decided_in_this_method": false}, "notes_on_the_results": {"notes": ["In 10²¹ V/m², Vzz comes out as −9.66 (asymmetry 0.01) at Pd. That isn't given as a value, since it's what is left of large parts that cancel, on which our codes have disagreed.", "By Löwdin's projections, Cl's p orbital along the axis of Vzz holds 1.36 electrons, and the two across it 1.95 each on average. These counts move charge from anions to cations, so they compare only between sites with like neighbours, and to about 0.03 electron. In our tests such counts followed large changes of a gradient, but not always those of about 10%.", "Where the asymmetry is near 1, Vzz's sign and axis say little.", "The remaining notes are on the crystal's structure and ground state.", "The magnetic order is undecided, since the lowest states are too close to rank with confidence.", "The gap depends on the order: in r²SCAN+rVV10 and on the same k-points, another state, with a net moment of 1.0 μB per formula unit, has a gap that is 0.07 eV narrower.", "In r²SCAN+rVV10, a gap as narrow as this crystal's is often half the real one, or less."]}, "run_times": {"this_property": ["r²SCAN+rVV10 single point with electric field gradients (36 atoms, 48 k-points, spin-polarised): 2.4 min on 16 vCPUs (Intel Xeon).", "r²SCAN+rVV10 single point (36 atoms, 48 k-points, spin-polarised): 7.4 min on 16 vCPUs (Intel Xeon).", "Together these used 2.6 vCPU-hours."]}}